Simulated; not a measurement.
{"film": "amorphous In–Ga oxide (In:Ga = 2:1)", "defect": "an oxygen vacancy", "method": "Plane-wave PAW DFT in VASP 6.6.1, with the potentials In_d, Ga_d_GW, Zn, O and H, at 450 eV, in a periodic amorphous cell of about 72 metal atoms, made self-consistent at the one k-point (¼, ¼, ¼). Each run begins with a rough one in PBEsol, which in a charged cell gives a BRMIX warning, as it starts from neutral atoms. Every run is a single point at a structure that r²SCAN relaxed in our DFT code, in a cell that a learned potential had quenched. A defect's structure is a minimum from a search about one site. It needn't be the lowest there, nor its charge the stable one. The cell has one defect for about 100 O, and a uniform background cancels any charge. Its O are matched to the perfect film's by the least movement, which also names any vacant site, and a distance from the defect is from the nearest of that site and its H. r²SCAN and LAK are meta-GGAs, and HSE06 is a screened hybrid. A quadrupole coupling, as NMR sees it, is C_Q = eQV_zz/h, where V_zz is the largest principal value in size of the electric field gradient at the nucleus, with the atoms at rest and no spin. η is that tensor's asymmetry, from 0 to 1, and near 1 the sign of C_Q means little. Q is 2.85783 for ²H, −25.58 for ¹⁷O, 772 for ¹¹⁵In, 107 for ⁷¹Ga and 122 for ⁶⁷Zn, in mb (Pyykkö, Mol. Phys. 116, 1328, 2018), the last good to 8%. The cores are frozen, so their polarisation is left out. The atoms described are any H, any hydroxyl's O, the nearest metal to any H on metal and, where electrons are trapped, the nearby metal or pair of metals whose spheres gain most s electrons in r²SCAN. Beside an H, those must also match the metals that hold the electrons in our DFT code. If that leaves no O or no metal, the most changed one is added, which is that within 4 Å whose 1s level the defect moves most, up or down. In, Ga and Zn count as bonded to O within 2.65, 2.35 and 2.5 Å, and to H within 2.45, 2.2 and 2.25, and H to O within 1.3.", "film's_making": "The film is modelled by 8 cubic, periodic and stoichiometric cells of 180 atoms, with no surface and no hydrogen of their own. A learned potential cooled each from a melt, at 10 K/ps from 1,900 to 700 K, at no pressure. r²SCAN relaxed the cells to zero pressure, though a cube keeps a shear stress of about 1 GPa, and aged them: it put a vacancy (neutral, and +2) or a proton at each O, or a hydride beside each metal atom, relaxed, undid that and relaxed again, and kept any form that was over 0.04 eV lower with no O–O or metal–metal bond. A wider search can still find lower ones. A sputtered or ALD film isn't made so, and its structure may differ.", "known_errors": "Against PySCF's r²SCAN with all electrons in 11 small molecules, the gradients at In, Ga and Zn were on average 10 to 12% too small with the usual potentials, and 2 to 4% with semicore ones, which free the next s and p shells. With either they were about 4% too small at O, and 3% too large at H. In four cells of amorphous InGaZnO₄, semicore potentials raised In's by 10%, Ga's by 9% and Zn's by 4%. No value here is corrected for that. In five defects' cells with the usual potentials, a cutoff of 600 eV or four k-points moved an element's in r²SCAN by under 1% on average. No larger cell was tried, and no second code has repeated a film.", "lab_check": "Against seven measured couplings of Zn, Ga and O in crystalline oxides and hydroxides, r²SCAN's median miss was 20%, which misses our bar of 15%, LAK's 20% and HSE06's 18%. r²SCAN's were 20 to 26% too small at three Ga, 43% at the one Zn, and up to 17% too large at three O. With semicore potentials, which we tried afterwards, its median miss was 18%. We found none at In or H, or in a film.", "series": "Quadrupole couplings: oxygen vacancies in amorphous In–Ga oxide (In:Ga = 2:1)", "cell": {"name": "cell 2, site 104", "atoms_with_no_defect": "In48 Ga24 O108", "side_Å": 13.15, "film's_density_g/cm³": 6.44}, "charge": "0", "metals_about_the_vacant_site_in_the_perfect_film": "InGa2", "atoms_within_4_Å_of_the_defect_or_described_below,_by_their_numbers_in_this_cell,_xyz_in_Å": "the vacant site: 0.00 0.00 0.00; Ga 49: 1.48 1.14 -0.76; In 37: 1.45 -1.46 0.55; Ga 54: -1.16 1.23 1.55; In 13: -0.98 -1.89 -1.21; O 88: -0.17 2.43 0.50; O 147: 0.29 1.57 -2.19; O 157: -0.47 -2.55 0.81; O 141: 0.56 0.78 2.58; O 118: 1.13 -2.17 -1.47; O 94: -1.93 -0.27 2.37; O 110: -2.76 -1.31 -0.43; O 93: -2.69 1.75 0.37; In 9: -1.40 2.65 -1.25; O 86: -0.68 -1.06 -3.18; O 158: 2.78 0.33 -1.96; O 155: 2.66 2.33 0.02; In 19: 2.32 1.92 1.97; In 25: 1.21 -0.16 -3.40; In 39: 0.21 -0.98 3.58; O 115: -2.61 1.08 -2.44; O 75: 1.85 -2.11 2.66; In 47: -3.89 0.38 -0.84", "nuclei": [{"nucleus": "¹⁷O of atom 88", "is": "the most changed O within 4 Å", "neighbours_(and_how_many_O_each_metal_has)": "Ga at 1.88 Å (5 O), Ga at 2.04 Å (5 O), In at 2.15 Å (6 O)", "from_the_defect_Å": 2.49, "in_the_perfect_film": "Ga at 1.95 Å (6 O), Ga at 1.96 Å (5 O), In at 2.14 Å (6 O), Ga at 2.27 Å (5 O)", "moved_from_there_Å": 0.12, "in_the_perfect_film_in_r²SCAN": {"C_Q_MHz": -2.47, "η": 0.85}, "C_Q_MHz": {"r²SCAN": 2.26, "LAK": 2.22, "HSE06": 2.3}, "η": {"r²SCAN": 0.21, "LAK": 0.17, "HSE06": 0.22}}, {"nucleus": "⁷¹Ga of atom 49", "is": "a metal with a share of the trapped electrons", "neighbours": "O at 1.84, 1.91 and 1.95 Å; nearest metal In at 2.92 Å", "from_the_defect_Å": 2.02, "in_the_perfect_film": "O at 1.86, 1.89, 1.90, 1.92 and 2.27 Å; nearest metal In at 2.99 Å", "moved_from_there_Å": 0.31, "s_electrons_gained_in_r²SCAN": 0.08, "in_the_perfect_film_in_r²SCAN": {"C_Q_MHz": -15.4, "η": 0.31}, "C_Q_MHz": {"r²SCAN": -14.9, "LAK": -14.2, "HSE06": -15.4}, "η": {"r²SCAN": 0.58, "LAK": 0.84, "HSE06": 0.59}}, {"nucleus": "¹¹⁵In of atom 37", "is": "a metal with a share of the trapped electrons", "neighbours": "O at 2.16, 2.16, 2.22 and 2.24 Å; nearest metal Ga at 2.92 Å", "from_the_defect_Å": 2.13, "in_the_perfect_film": "O at 2.05, 2.09, 2.10, 2.12 and 2.13 Å; nearest metal Ga at 3.11 Å", "moved_from_there_Å": 1.27, "s_electrons_gained_in_r²SCAN": 0.07, "in_the_perfect_film_in_r²SCAN": {"C_Q_MHz": 250, "η": 0.6}, "C_Q_MHz": {"r²SCAN": -64, "LAK": -75, "HSE06": -70}, "η": {"r²SCAN": 0.87, "LAK": 0.74, "HSE06": 0.8}}], "other_atoms_within_4_Å": {"columns": "the atom (and its neighbours), its distance from the defect in Å, C_Q in MHz in the perfect film in r²SCAN, the same here in r²SCAN, LAK and HSE06, and η here in r²SCAN", "rows": ["Ga 54 (5 O, was 6 O) 2.30 17.4 -22.7 -23.0 -23.8 0.50", "In 13 (5 O, was 6 O) 2.45 196 -218 -216 -232 0.68", "O 147 (In2Ga2) 2.71 3.27 3.75 3.53 3.90 0.68", "O 157 (In2Ga, was In3Ga) 2.71 -3.42 -4.96 -4.71 -5.14 0.92", "O 141 (In3Ga) 2.76 -3.42 2.93 2.80 3.05 0.92", "O 118 (In3) 2.85 2.32 -2.19 -2.01 -2.27 0.82", "O 94 (In3Ga) 3.07 -1.28 2.28 2.17 2.37 0.82", "O 110 (In3) 3.09 4.20 4.30 3.91 4.59 0.78", "O 93 (In3Ga) 3.23 -1.96 -2.21 -2.16 -2.23 0.82", "In 9 (6 O) 3.25 241 188 185 198 0.42", "O 86 (In3Ga) 3.42 1.36 1.61 1.44 1.72 0.81", "O 158 (InGa2) 3.42 -4.50 -2.56 -2.48 -2.68 0.31", "O 155 (In2Ga) 3.54 5.76 5.28 4.79 5.57 0.46", "In 19 (5 O) 3.60 160 165 164 171 0.28", "In 25 (5 O, was 6 O) 3.62 257 308 305 321 0.22", "In 39 (6 O) 3.72 -352 -361 -359 -382 0.29", "O 115 (In3Ga) 3.74 -1.64 -1.69 -1.59 -1.78 0.79", "O 75 (In4, was In3) 3.86 -3.04 1.54 1.43 1.65 0.98", "In 47 (6 O) 3.99 116 -130 -129 -136 0.87"]}, "run_times": ["r²SCAN ground state, with core levels and field gradients, in VASP, 2 runs (179 to 180 atoms): 943 to 1,373 s each on 16 vCPUs (AMD EPYC, Intel Xeon).", "LAK ground state, with core levels and field gradients, in VASP (179 atoms): 525 s on 16 vCPUs (AMD EPYC).", "HSE06 ground state, with core levels and field gradients, in VASP (179 atoms): 3,827 s on 16 vCPUs (AMD EPYC)."]}